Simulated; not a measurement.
{"formula": "NaCa4(BO3)3", "space_group": "Ama2", "property": "refractive index and optical absorption", "method": {"name": "r²SCAN by independent particles, moved to HSE06's gap, without excitons, local fields, phonons or spin–orbit coupling", "program": "dft", "known_error": "In our tests on 54 crystals with direct gaps over 1.2 eV, it missed the refractive index measured below the gap by 3% on average, while Abbe numbers were about a quarter too high, and absorption near the edge was often only half the measured."}, "notes": ["The remaining notes are on the crystal's structure and ground state.", "The gap in r²SCAN is typically 20 to 30% too narrow, by our tests."], "values": {"refractive_index_at_long_wavelengths": 1.7, "electronic_permittivity": 2.88, "refractive_index_at_589_nm": 1.71, "refractive_index_at_589_nm_by_polarisation": {"along a": 1.7, "along b": 1.7, "along c": 1.74}, "birefringence_at_long_wavelengths": 0.039, "birefringence_at_589_nm": 0.041, "abbe_number": 61, "onset_of_direct_absorption_at_1_per_μm_eV": 6.62, "onset_above_band_gap_eV": 0.71, "onset_of_direct_absorption_at_10_per_μm_eV": 7.59, "direct_absorption_at_589_nm_per_μm": 0, "efficiency_of_an_ideal_solar_cell_0.5_μm_thick_by_direct_absorption_percent": 0.0}, "structure": {"cell": {"a": 10.655, "b": 11.205, "c": 6.469}, "sites": [["Na", "4b", 0.25, 0.0727, 0.0051], ["Ca", "4a", 0, 0, 0.4318], ["Ca", "4b", 0.25, 0.3497, 0.205], ["Ca", "8c", 0.0282, 0.2861, 0.5719], ["B", "4a", 0, 0, 0.8558], ["B", "4b", 0.25, 0.1217, 0.4189], ["B", "4b", 0.25, 0.3286, 0.7792], ["O", "4a", 0, 0, 0.0672], ["O", "4b", 0.25, 0.0458, 0.5828], ["O", "4b", 0.25, 0.3602, 0.5744], ["O", "8c", 0.0284, 0.3964, 0.2506], ["O", "8c", 0.1389, 0.161, 0.3255], ["O", "8c", 0.1386, 0.3107, 0.885]], "relaxed_in": "r²SCAN", "starting_structure": "a measured one from the Crystallography Open Database"}, "ground_state": {"method": "r²SCAN", "program": "dft", "energy_above_hull_meV_per_atom": 3, "magnetic_order": "none"}, "notes_on_the_results": {"notes": ["Every transition is moved up by 1.04 eV, which makes the least direct gap 5.92 eV, as in HSE06. That is also its band gap, to within 0.02 eV.", "The transition across r²SCAN's least direct gap, at Γ, is weak: its Kane energy 2|p|²/m is 0.16 eV, as a mean over polarisations (0.47 along a, 0.00 along b and 0.00 along c). The first transition at that point whose mean Kane energy is 1 eV or more lies 0.98 eV higher.", "Direct absorption that is under 1 per μm, but can still matter in a thick piece, begins at the least direct gap of 5.92 eV.", "Some polarisation reaches 1 per μm at 6.20 eV, and at 6.93 eV all of them do, a spread of 0.73 eV. By axis, it is first reached at 6.20 eV along a, 6.93 eV along b and 6.89 eV along c.", "Up to 13 eV, the mean ε₂, smoothed, has a peak of 4.4 at 10.1 eV.", "The onsets share the error of HSE06's gap. In our tests on crystals other than halides to which it gave 4 to 6 eV, HSE06 missed 14 measured band gaps by 0.4 eV on average, nearly always too narrow, and 28 edges of absorption by as much, either way."]}, "run_times": {"this_property": ["HSE06 single point with band energies (34 atoms, 18 k-points, bands at 4 k-points): 44 s on 16 vCPUs (AMD EPYC).", "r²SCAN single point with independent-particle optics, 2 runs (34 atoms, 48 k-points): 62 s (1 k-point for the optics, 99 empty bands) and 14 min (129 empty bands) on 4 vCPUs (AMD EPYC).", "Together these used 70 vCPU-minutes."]}}